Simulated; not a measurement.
{"formula": "SbSBr", "space_group": "Pnma", "property": "the gap in a hybrid made for molecules, with unscreened exchange at long range", "method": {"name": "a long-range corrected hybrid, starting from the crystal as relaxed in r²SCAN+rVV10", "program": "dft", "settings": {"hybrid": "CAM-B3LYP"}, "run_in": "CAM-B3LYP", "as_run": ["The DFT code calculated the crystal as relaxed in r²SCAN+rVV10, with no atom moved, in CAM-B3LYP, which has 19% exact exchange at short range and 65% at long range, with parameters fitted to molecules."], "in_general": "CAM-B3LYP (Yanai et al., 2004) and LC-ωPBE (Vydrov and Scuseria, 2006) lack a crystal's screening. Spin–orbit coupling and zero-point motion are left out. Allowing for those, in our tests CAM-B3LYP's gaps were 1 to 3 eV too wide in semiconductors and main-group oxides, and LC-ωPBE's 4 to 5, reaching 5 and 7 with partly filled d shells. CAM-B3LYP was within about 1 eV in alkali halides and alkaline-earth fluorides. The DFT code gives the levels and the moments. Our own scripts find the band edges, taking levels between the k-mesh's points from a like hybrid of shorter range."}, "notes": ["The DFT code calculated the crystal as relaxed in r²SCAN+rVV10, with no atom moved, in CAM-B3LYP, which has 19% exact exchange at short range and 65% at long range, with parameters fitted to molecules."], "structure": {"cell": {"a": 8.332, "b": 3.948, "c": 9.774}, "sites": [["Sb", "4c", 0.1199, 0.25, 0.1331], ["S", "4c", 0.339, 0.25, 0.4531], ["Br", "4c", 0.0129, 0.25, 0.6762]], "relaxed_in": "r²SCAN+rVV10", "starting_structure": "a measured one from the Crystallography Open Database"}, "values": {"band_gap_by_CAM-B3LYP_in_eV": 4.99}, "notes_on_the_results": {"notes": ["Band gap (CAM-B3LYP): 4.99 eV, indirect, from a point near k = (0, 0.22, 0) to a point near k = (0.21, 0, 0.37). The least direct gap is 5.17 eV, at a point near k = (0.21, 0, 0.37). r²SCAN+rVV10's own gap is 1.96 eV, and its least direct gap is 2.11 eV. Here k is in the reciprocal axes of the conventional cell."]}, "run_times": {"this_calculation": ["CAM-B3LYP single point (12 atoms, 32 k-points): 54 s on 16 vCPUs (Intel Xeon).", "The DFT code, double-range-separated hybrid single point with band energies (12 atoms, 32 k-points, bands at 4 k-points): 46 s on 16 vCPUs (AMD EPYC).", "Together these used 27 vCPU-minutes."]}}